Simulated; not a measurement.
{"formula": "CaMg4Zn", "space_group": "Pmma", "property": "orbital make-up of the electronic states", "method": {"name": "r²SCAN, with Löwdin's projections of the states", "program": "our DFT code", "known_error": "In our tests on 61 crystals, our DFT code and VASP agreed within 0.05 eV on a centre and 1 point on a share nine times in ten, but another choice of orbitals often changes a share by 10 to 60% of itself, and typically moves a centre by 0.1 eV, or by 0.3 for an early metal's d and 0.7 for a metal's p."}, "notes": ["Our DFT code projects the states on free atoms' orbitals, made orthogonal by Löwdin's method, and our own script averages over energy, so counts and shares are approximate.", "A shell's centre is the mean energy of the middle 80% of its filled states, over all its element's atoms, and its marks are the means around their 10% and 90% points. Its count includes its share of the bonds, so a formally empty shell has one too.", "In our tests against measurement (in arXiv:1505.05245 and arXiv:2007.11150), r²SCAN put the d states of Zn and Cd 1.6 to 3.2 eV too high.", "Energies are from the Fermi level, and states are counted down to −17 eV. A shell may have gaps between its marks, so its centre is a mean and needn't be a level. Weight in a distant band can pull a mark far out, and the centre too.", "Densities of states are of both spins, and are converged to about 5%, except beside narrow peaks and in dips. Those at the Fermi level are averaged over about 0.1 eV, so beside a steep edge they take in its tail.", "The empty d shell of Ca is projected on for the shares, and not for the counts.", "The d shell of Ca is wide enough to take in part of the neighbours' states, so its weight at the Fermi level can be too high."], "caution": "Some of these results are doubtful; see the notes after them.", "values": {"filled_shells": {"Zn 3d": {"electrons_per_atom": 10.0, "centre_eV": -7.52, "lower_mark_eV": -7.6, "upper_mark_eV": -7.5}}, "states_at_the_fermi_level_per_eV_per_atom": 0.43, "mean_states_per_eV_per_atom_in_ranges_from_the_fermi_level": {"−1.5 to 0 eV": 0.45, "−0.3 to 0 eV": 0.44, "0 to 0.3 eV": 0.43, "0 to 1.5 eV": 0.43}, "shares_at_the_fermi_level_percent": {"Ca 3d": 26, "the rest": 74}, "states_at_the_fermi_level_per_eV_per_atom_of_its_element": {"Ca 3d": 0.66, "Zn 3d": 0.004}}, "structure": {"cell": {"a": 8.542, "b": 4.372, "c": 7.713}, "sites": [["Ca", "2e", 0.25, 0, 0.3933], ["Mg", "2a", 0, 0, 0], ["Mg", "2f", 0.25, 0.5, 0.0455], ["Mg", "4j", 0.062, 0.5, 0.6968], ["Zn", "2e", 0.25, 0, 0.7893]], "relaxed_in": "r²SCAN", "starting_structure": "a calculated one from the Alexandria database"}, "ground_state": {"method": "r²SCAN", "program": "our DFT code", "energy_above_hull_meV_per_atom": 12, "magnetic_order": "none"}, "notes_on_the_results": {"notes": ["Within 1.5 eV of the Fermi level the density of states, per eV and atom and averaged over about 0.1 eV, is highest (0.61) at the upper end of that range. Within 1.5 eV of the Fermi level it is lowest (0.36) at +0.50 eV.", "The rest of the states lies in shells that aren't named, such as most elements' outer s, or in no orbital, as between the atoms. At the Fermi level it is so large that the named shells are a poor description. Most metals' empty p shells aren't projected on, so their neighbours' counts and shares take in part of that weight."]}, "run_times": {"this_property": ["Our DFT code, r²SCAN single point with density of states, 2 runs (12 atoms, 160 k-points, 1,080-point k-mesh for the density of states): 26 to 27 s each on 16 vCPUs (AMD EPYC).", "Of these, the runs added for the analysis of the shells (methods run: r²SCAN) used 7.2 vCPU-minutes.", "Of these, the runs added for the analysis of the Fermi level (methods run: r²SCAN) used 6.9 vCPU-minutes.", "A calculation may also rest on runs that weren't added for it."]}}